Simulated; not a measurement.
{"formula": "CsPuH2Cl8", "space_group": "P-1", "property": "orbital make-up of the electronic states", "method": {"name": "r²SCAN+rVV10, with Löwdin's projections of the states", "program": "our DFT code", "known_error": "In our tests on 61 crystals, our DFT code and VASP agreed within 0.05 eV on a centre and 1 point on a share nine times in ten, but another choice of orbitals often changes a share by 10 to 60% of itself, and typically moves a centre by 0.1 eV, or by 0.3 for an early metal's d and 0.7 for a metal's p."}, "notes": ["Our DFT code projects the states on free atoms' orbitals, made orthogonal by Löwdin's method, and our own script averages over energy, so counts and shares are approximate.", "A shell's centre is the mean energy of the middle 80% of its filled states, over all its element's atoms, and its marks are the means around their 10% and 90% points. Its count includes its share of the bonds, so a formally empty shell has one too.", "Energies are from the valence-band top, and states are counted down to −12 eV, or −17 for Cs 5p, Pu 6d and Cl 3p. A shell may have gaps between its marks, so its centre is a mean and needn't be a level. Weight in a distant band can pull a mark far out, and the centre too.", "In reality the 5f states of Pu are much changed by spin–orbit coupling and by correlation, which are left out, so their figures are only a rough guide.", "The shares of the highest filled and the lowest empty state are means over any states that are degenerate with them. Those within 0.3 eV can differ, since a flatter band nearby can outweigh that state.", "The rest of the states lies in shells that aren't named, such as most elements' outer s, or in no orbital, as between the atoms. Most metals' empty p shells aren't projected on, so their neighbours' counts and shares take in part of that weight.", "The empty d shell of Cs isn't projected on, so the other atoms' shares take in part of that weight.", "The d shell of Pu is wide enough to take in part of the neighbours' states, so its weight in the filled states can be too high.", "These states are calculated without spin–orbit coupling, which would split Cs 5p.", "The remaining notes are on the crystal's structure and ground state.", "A partly filled 5f shell has several states in r²SCAN, and a calculation can end in one that is up to 0.1 eV per atom above the lowest, with another gap and another ranking of the magnetic orders.", "r²SCAN puts the filled 5f levels of plutonium too high and the empty ones too low, so the real gap may be much wider than r²SCAN's, as it was by 1.5 to 2 eV in our tests of three dioxides.", "r²SCAN+rVV10 can choose the wrong magnetic order, or give one to a crystal that really has none."], "caution": "The crystal's structure or ground state is in some doubt; see the notes after the results.", "structure": {"cell": {"a": 6.428, "b": 6.322, "c": 8.139, "alpha": 81.75, "beta": 104.63, "gamma": 98.21}, "sites": [["Cs", "1a", 0, 0, 0], ["Pu", "1f", 0.5, 0, 0.5], ["H", "2i", 0.1723, 0.5973, 0.728], ["Cl", "2i", 0.2195, 0.548, 0.8925], ["Cl", "2i", 0.3248, 0.3156, 0.3302], ["Cl", "2i", 0.1339, 0.7776, 0.4536], ["Cl", "2i", 0.5491, 0.8898, 0.229]], "relaxed_in": "r²SCAN+rVV10", "starting_structure": "a calculated one from the Alexandria database"}, "values": {"filled_shells": {"Cs 5p": {"electrons_per_atom": 6.0, "centre_eV": -5.76, "lower_mark_eV": -5.8, "upper_mark_eV": -5.3}, "Pu 6d": {"electrons_per_atom": 2.5, "centre_eV": null, "lower_mark_eV": null, "upper_mark_eV": -1.6}, "Pu 5f": {"electrons_per_atom": 4.8, "centre_eV": -1.22, "lower_mark_eV": -1.8, "upper_mark_eV": -0.1}, "H 1s": {"electrons_per_atom": 0.4, "centre_eV": -4.72, "lower_mark_eV": -4.9, "upper_mark_eV": -4.5}, "Cl 3p": {"electrons_per_atom": 5.3, "centre_eV": -1.33, "lower_mark_eV": -3.2, "upper_mark_eV": -0.3}}, "shares_within_0.3_eV_of_the_valence_band_top_percent": {"Cl 3p": 82, "Pu 5f": 17, "the rest": 1}, "shares_within_0.3_eV_of_the_conduction_band_bottom_percent": {"Pu 5f": 82, "Cl 3p": 16, "the rest": 2}, "shares_of_the_highest_filled_state_percent": {"Cl 3p": 72, "Pu 5f": 26, "the rest": 1}, "shares_of_the_lowest_empty_state_percent": {"Pu 5f": 99, "the rest": 1}}, "ground_state": {"method": "r²SCAN+rVV10", "program": "our DFT code", "energy_above_hull_meV_per_atom": 23, "magnetic_order": "antiferromagnetic", "kind_of_order_is_decided_in_this_method": false}, "notes_on_the_results": {"notes": ["Part of Pu 6d lies far down, among the s bands, which pull its lower mark down to −13.7 eV, and can pull its centre too, which comes out at −4.98 eV, so neither is given as a value.", "The highest energy at which Cs 5p holds most of the states is −5.66 eV, and the next band begins 0.75 eV above that.", "The remaining notes are on the crystal's structure and ground state.", "The crystal's relaxation moved far from the starting structure.", "The crystal's strongest bonds, judged by their lengths, formed layers before its relaxation, and now form a three-dimensional network.", "The ground state's moments on plutonium are the spins alone, without the orbital moments that spin–orbit coupling brings. The real moments on plutonium, and their order, may be quite different, or they may vanish.", "The magnetic order is undecided, since the lowest states are too close to rank with confidence.", "The gap depends on the order: in r²SCAN+rVV10 and on the same k-points, another state, with a net moment of 3.0 μB per formula unit, has a gap that is 0.08 eV narrower."]}, "run_times": {"this_property": ["Our DFT code, r²SCAN+rVV10 single point with density of states (24 atoms, 36 k-points, 294-point k-mesh for the density of states, spin-polarised): 5.3 min on 16 vCPUs (Intel Xeon)."]}}